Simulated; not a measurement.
{"formula": "BaGa2O(BO3)2", "space_group": "R32", "property": "Pockels effect", "method": {"name": "r²SCAN perturbation theory for χ⁽²⁾, the Raman tensors, the Born charges and the vibrations at Γ, in a clamped cell at 0 K and at low optical frequency", "program": "The DFT code, with our own scripts for combining those by Veithen, Gonze and Ghosez's formula", "known_error": "In our tests of χ⁽²⁾, from which the electrons' part follows, on 17 crystals with gaps over 1.5 eV in r²SCAN, a main entry was typically 15% from the one measured with infrared light and at worst 3 times it, in NaNO₂, and small entries were far rougher."}, "notes": ["The electrons' response keeps r²SCAN's own gap, which is about 4.6 eV on its k-mesh, though a mesh can miss the band edges. The electrons' part of r doesn't rest on the vibrations, and is given for its own best directions.", "The remaining notes are on the crystal's structure and ground state.", "The gap in r²SCAN is typically 20 to 30% too narrow, by our tests."], "values": {"largest_r_pm_per_V": null, "largest_n3r_pm_per_V": null, "largest_n3r_over_the_permittivity_along_the_field_pm_per_V": null, "largest_electrons_part_pm_per_V": 1.18, "refractive_indices_for_light_polarised": {"across c": 1.614, "along c": 1.576}}, "structure": {"cell": {"a": 5.034, "c": 25.68}, "sites": [["Ba", "3a", 0, 0, 0], ["Ga", "6c", 0, 0, 0.4321], ["B", "6c", 0, 0, 0.263], ["O", "3b", 0, 0, 0.5], ["O", "18f", 0.0357, 0.4297, 0.9327]], "relaxed_in": "r²SCAN", "starting_structure": "a calculated one from the Alexandria database"}, "ground_state": {"method": "r²SCAN", "program": "dft", "energy_above_hull_meV_per_atom": 55, "magnetic_order": "none"}, "notes_on_the_results": {"notes": ["No r is given. A vibration at Γ is imaginary, at 61i cm⁻¹, so in r²SCAN the crystal would distort, unless zero-point motion or heat holds it. The ions' response is given only at a minimum. That vibration's kinetic energy is 91% O. Moving the atoms along the vibration at 61i cm⁻¹ would lower the space group to C2, or further, depending on how its components are combined.", "The remaining notes are on the crystal's structure and ground state.", "The crystal lies 55 meV per atom above another structure of this formula, a measured one (COD 6000028) in space group Cmcm."]}, "run_times": {"this_property": ["r²SCAN DFPT Raman tensors and χ⁽²⁾ with their ground state (12 atoms, 3×3×3 k-mesh, 5×5×5 k-mesh for the density and further k-points of its own for the field's response): 51 s on 16 vCPUs (Intel Xeon).", "r²SCAN DFPT Γ-point phonons, permittivity and Born charges with their ground state (12 atoms, 49 k-points, further k-points of its own for the field's response): 34 s on 16 vCPUs (Intel Xeon).", "Together these used 23 vCPU-minutes."]}}